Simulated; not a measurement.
{"formula": "BaYb2Sb2", "space_group": "P-3m1", "property": "Mössbauer parameters", "of": {"nucleus": "121Sb"}, "method": {"name": "r²SCAN+rVV10", "program": "dft", "known_error": "In our tests its isomer shifts missed 16 measured ones by 0.5 mm/s on average, and its quadrupole couplings missed 83 measured ones of various elements, three of them Sb's, by 10% in the median."}, "notes": ["The parameters are for atoms at rest. Velocities are for the γ ray of 37.13 keV. The coupling is eQVzz, for the ground level's tabulated quadrupole moment Q of −543 mb (Stone, IAEA, INDC(NDS)-0833, 2021).", "The isomer shift is against InSb, from the density at the nucleus by a straight line that is fitted to the measured shifts of 16 sites. In our tests that line put InSb itself at +0.47 mm/s, and not at zero. How well it ranks similar crystals hasn't been tested.", "Spin–orbit coupling is left out, which can move the gradients at and beside Yb and Sb. In our tests it moved some heavy elements' by next to nothing, and Bi's in Bi₂Se₃ by over half.", "The remaining notes are on the crystal's structure and ground state.", "r²SCAN binds trivalent Yb too weakly, by about 0.6 eV for each Yb atom beyond its usual error, and divalent YbCl₂ by 0.4, in our tests against measurement."], "caution": "The crystal's structure or ground state is in some doubt; see the notes after the results.", "values": {"sites": {"Sb": {"isomer_shift_mm_per_s": 1.52, "quadrupole_coupling_mm_per_s": -0.73, "Vzz_1e21_V_per_m2": 1.67, "asymmetry": 0, "Vzz_axis": "along c (towards a neighbouring Yb)"}}}, "structure": {"cell": {"a": 5.102, "c": 8.35}, "sites": [["Ba", "1a", 0, 0, 0], ["Yb", "2d", "1/3", "2/3", 0.3676], ["Sb", "2d", "1/3", "2/3", 0.7471]], "relaxed_in": "r²SCAN+rVV10", "starting_structure": "a calculated one from the Open Quantum Materials Database"}, "ground_state": {"method": "r²SCAN+rVV10", "program": "dft", "energy_above_hull_meV_per_atom": 58, "magnetic_order": "none"}, "notes_on_the_results": {"notes": ["By Löwdin's projections, Sb's valence shell holds 1.43 s and 4.00 p electrons, of which the p orbital along the axis of Vzz holds 1.32 electrons, and the two across it 1.34 each on average. These counts move charge from anions to cations, so they compare only between sites with like neighbours, and to about 0.03 electron. In our tests an imbalance of under 0.2 electron followed the gradient poorly. In a few test crystals an s electron was worth about −19 mm/s of shift, and a p electron +1.", "The remaining notes are on the crystal's structure and ground state.", "r²SCAN puts ytterbium's filled 4f states too high, which often closes a gap. In that functional the crystal's electrons nearly fill whole bands, so the real one may well be a semiconductor.", "Spin–orbit coupling takes the ground state's density of states at the Fermi level from 0.90 to 15.93 per eV per atom. So large a change may come from a sharp peak, and is then unreliable."]}, "run_times": {"this_property": ["r²SCAN+rVV10 single point with electric field gradients, 2 runs (5 atoms): 16 s (1,352 k-points) and 22 s (2,560 k-points) on 16 vCPUs (Intel Xeon).", "r²SCAN+rVV10 single point (5 atoms, 576 k-points): 45 s on 4 vCPUs (Intel Xeon).", "Together these used 13 vCPU-minutes."]}}